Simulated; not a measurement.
{"formula": "Cs2I4O11", "space_group": "P2_1/c", "property": "point defect", "of": {"defect": "Ho on Cs's site", "site": ["Cs", "4e", 0.37, 0.2474, 0.4288]}, "method": {"name": "DD-RSH-CAM supercell at one k-point, with the atoms held where r²SCAN left them after a search in PBEsol, and corrected for its size, with the 4f electrons of Ho held in the core, as many as Ho³⁺ has", "program": "VASP 6.6.1, with our DFT code for the band gap and the permittivities, and pydefect 0.10.1 for the correction", "known_error": "This sort of defect wasn't checked systematically, but donors' levels deeper than 0.1 eV were 0.4 eV from measured ones on average, and anion vacancies' 0.2 eV; any level at which the 4f shell of Ho gains or loses an electron is missing, and so is any charge that needs one."}, "notes": ["Charges from +2 to 0 were calculated, in a supercell of 136 atoms whose images lie 14.8 Å apart. There, at one mean-value k-point, away from Γ, VASP relaxed twelve defect structures with PBEsol, and then, with r²SCAN, the best at each charge that the defect held. A relaxation stops, often at its first step in the second functional, once it is predicted to gain under 4 meV more in the first or 8 meV in the second, and that gain is counted. One that runs out of steps may have up to 50 meV left. The size correction (after Kumagai and Oba) uses a static permittivity of 9 to 34 by axis. Of two sites it is on the one that is lowest at a charge of +2, by 0.37 eV in PBEsol. Its other charges were started only there, and on another site its levels may differ.", "Only the nearest neighbours are listed, so longer bonds may be left out.", "In our tests on nine oxides of Zn, Cd or main-group metals, DD-RSH-CAM's gap was always wider than the measured one, by 0.7 eV on average. So this gap may be too wide, and levels may lie nearer one edge or both than is given.", "The remaining notes are on the crystal's structure and ground state.", "The gap in r²SCAN is typically 20 to 30% too narrow, by our tests."], "caution": "Some of these results are doubtful; see the notes after them.", "structure": {"cell": {"a": 12.818, "b": 7.474, "c": 16.241, "beta": 121.85}, "sites": [["Cs", "4e", 0.1247, 0.2459, 0.0606], ["Cs", "4e", 0.37, 0.2474, 0.4288], ["I", "4e", 0.009, 0.5166, 0.2343], ["I", "4e", 0.2324, 0.7207, 0.731], ["I", "4e", 0.27, 0.7232, 0.4953], ["I", "4e", 0.4929, 0.037, 0.738], ["O", "4e", 0.0613, 0.7455, 0.7202], ["O", "4e", 0.0776, 0.5317, 0.8936], ["O", "4e", 0.1074, 0.1147, 0.2501], ["O", "4e", 0.1583, 0.6781, 0.6033], ["O", "4e", 0.1635, 0.548, 0.4208], ["O", "4e", 0.2371, 0.5387, 0.2347], ["O", "4e", 0.3286, 0.7066, 0.9201], ["O", "4e", 0.3867, 0.1142, 0.2433], ["O", "4e", 0.3975, 0.0349, 0.6078], ["O", "4e", 0.3979, 0.5791, 0.5774], ["O", "4e", 0.4109, 0.7452, 0.7521]], "relaxed_in": "r²SCAN", "starting_structure": "a measured one from the Crystallography Open Database"}, "values": {"host_band_gap_eV": 5.87, "stable_charges": [2, 0], "further_charges_may_be_stable": true, "transition_levels": [{"charges": "+2/0", "above_valence_band_eV": 3.31, "below_conduction_band_eV": 2.56}]}, "ground_state": {"method": "r²SCAN", "program": "our DFT code", "energy_above_hull_meV_per_atom": 0, "magnetic_order": "none"}, "notes_on_the_results": {"notes": ["VASP then ran DD-RSH-CAM on three of the defect's structures and on the perfect cell, with the atoms held. Those are the states that were stable in r²SCAN or might become so, and the hybrid hasn't tested any other charge. The valence-band top is the perfect cell's highest level, moved by r²SCAN's step from its k-point to the true top, and the gap of 5.9 eV is DD-RSH-CAM's by our DFT code. These values leave out spin–orbit coupling, which narrows the ground state's gap by 0.07 eV. DD-RSH-CAM's share of exact exchange falls from 100% at short range to 29% at long range, which is the inverse of the crystal's electronic permittivity, and is half way between at 0.4 Å.", "As the Fermi level rises through the gap, the defect's charge goes from +2 to 0. (+2/0) lies 3.31 eV above the valence-band top and 2.56 eV below the conduction-band bottom. It takes more than one electron at once (negative U), and there the charge +1 lies 0.42 eV higher. No negative state was found to be stable in the gap.", "Counting from the valence-band top, the study from r²SCAN's energies, in HSE06's gap of 4.3 eV, has (+2/0) at 2.41 eV. That puts (+2/0) 1.92 eV below HSE06's conduction-band bottom.", "At a charge of +2, it has 5 O at 2.16 to 2.35 Å, where Cs had 9 O at 3.17 to 3.45 Å (of which 4 O are now 3.90 to 4.48 Å away), and lies 1.2 Å off the site, and 3 O atoms have moved 1.0 to 1.3 Å towards the defect's site. At a charge of 0, it has 5 O at 2.14 to 2.35 Å, where Cs had 9 O at 3.17 to 3.45 Å (of which 4 O are now 3.95 to 4.58 Å away), and lies 1.3 Å off the site, and 2 O atoms have moved 1.2 to 1.3 Å towards the defect's site.", "At a charge of 0, DD-RSH-CAM leaves a force of 1.3 eV/Å, net of any in the perfect cell, on an atom, so that state might gain up to some tenths of an eV by relaxing.", "The 4f electrons of Ho are held in the core, so any band edge, level or trapping that they would bring is left out. No run was made at a negative charge, since the search stops where PBEsol shows no level of the defect's own for more electrons, so such a state isn't ruled out."]}, "run_times": {"this_property": ["Our DFT code, r²SCAN DFPT permittivity and Born charges with their ground state (68 atoms, 12 k-points, further k-points of its own for the field's response): 3.5 min on 16 vCPUs (Intel Xeon).", "Our DFT code, RPA@r²SCAN dielectric matrix at one q-point with its ground state (68 atoms, 2 k-points, 5,513 empty bands, 100 eV screening cutoff): 31 min on 16 vCPUs (Intel Xeon).", "Our DFT code, DD-RSH-CAM single point (68 atoms, 4 k-points): 13 min on 32 vCPUs (Intel Xeon).", "Our DFT code, DD-RSH-CAM's screened stand-in single point with band energies (68 atoms, 4 k-points, bands at 2 k-points): 12 min on 32 vCPUs (Intel Xeon).", "Our DFT code, r²SCAN single point (68 atoms, 12 k-points): 31 s on 16 vCPUs (Intel Xeon).", "Our DFT code, HSE06 single point with band energies (68 atoms, 4 k-points, bands at 2 k-points): 6.9 min on 32 vCPUs (Intel Xeon).", "Our DFT code, r²SCAN single point with band energies (68 atoms, 16 k-points, bands at 4 k-points): 35 s on 16 vCPUs (Intel Xeon).", "Our DFT code, r²SCAN DFPT Γ-point phonons, permittivity and Born charges with their ground state (68 atoms, 12 k-points, further k-points of its own for the field's response): 17 min on 16 vCPUs (Intel Xeon).", "pydefect, finite-size charge corrections, 11 runs: 2 to 5 s each on 4 vCPUs (AMD EPYC), summing to 32 s.", "Its runs, timed or not, include those on the perfect crystal, and the semilocal search for the defect's structures."]}}